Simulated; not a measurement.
{"formula": "Ba3EuPa2O9", "space_group": "C2", "property": "electric field gradients and quadrupole couplings", "method": {"name": "r²SCAN", "program": "dft", "known_error": "In our tests on 74 crystals, none a known magnet or with a U, 83 quadrupole couplings lay typically 10% from the measured ones, but small ones can be far off, and in four salts with nearly degenerate d orbitals Fe's Mössbauer splittings were mostly 1.6 to 3 times too large."}, "notes": ["The gradients are for atoms at rest. Vzz is the tensor's principal value of largest size. A coupling is the size of eQVzz/h, for the isotope's tabulated quadrupole moment Q (Stone, IAEA, INDC(NDS)-0833, 2021). A site's number counts its element's sites in the structure's order.", "Spin–orbit coupling is left out, which can move the gradients at and beside Eu and Pa. In our tests it moved some heavy elements' by next to nothing, and Bi's in Bi₂Se₃ by over half.", "We haven't compared a gradient at Eu with measurement, so the known error doesn't cover it.", "The gradients are those of the magnetic state, whose order, uneven filling of the orbitals or slight distortion can give a site a gradient or an asymmetry that the structure's symmetry forbids. Where it makes a site's atoms differ, the largest is given. An NQR line leaves out the hyperfine field of that order, which would split it.", "The remaining notes are on the crystal's structure and ground state.", "Few compounds of Pa have been made, so a missing competing phase is likelier than usual.", "r²SCAN can make the volume of a compound of divalent Eu 5% too small.", "r²SCAN puts europium's filled 4f states too high, so the real gap may be much wider than r²SCAN's.", "r²SCAN can choose the wrong magnetic order, or give one to a crystal that really has none."], "caution": "Some of these results are doubtful; see the notes after them.", "structure": {"cell": {"a": 10.723, "b": 6.311, "c": 7.748, "beta": 90.73}, "sites": [["Ba", "2a", 0, 0, 0], ["Ba", "4c", 0.1591, 0.4852, 0.6594], ["Eu", "2b", 0, 0.9777, 0.5], ["Pa", "4c", 0.1718, 0.4909, 0.1646], ["O", "2a", 0, 0.5688, 0], ["O", "4c", 0.0688, 0.2618, 0.3103], ["O", "4c", 0.1331, 0.7245, 0.3549], ["O", "4c", 0.1567, 0.9009, 0.7183], ["O", "4c", 0.2153, 0.2444, 0.9659]], "relaxed_in": "r²SCAN", "starting_structure": "a guess, made by putting other elements into another crystal's structure, and relaxing or resizing it with learned potentials"}, "values": {"sites": {"Ba1": {"Vzz_1e21_V_per_m2": 13.5, "asymmetry": 0.56, "isotope": "137Ba", "quadrupole_coupling_size_MHz": 77.1, "highest_NQR_line_MHz": 40.5}, "Ba2": {"Vzz_1e21_V_per_m2": -10.9, "asymmetry": 0.25, "isotope": "137Ba", "quadrupole_coupling_size_MHz": 62.3, "highest_NQR_line_MHz": 31.5}, "Eu": {"Vzz_1e21_V_per_m2": -7.47, "asymmetry": 0.83, "isotope": "151Eu", "quadrupole_coupling_size_MHz": 163, "highest_NQR_line_MHz": 44.3}, "Pa": {"Vzz_1e21_V_per_m2": null}, "O1": {"Vzz_1e21_V_per_m2": 1.16, "asymmetry": 0.33, "Vzz_axis": "at 79° to its shortest bond (to Pa)", "isotope": "17O", "quadrupole_coupling_size_MHz": 0.716, "highest_NQR_line_MHz": 0.211}, "O2": {"Vzz_1e21_V_per_m2": -2.6, "asymmetry": 0.15, "Vzz_axis": "towards a neighbouring Pa", "isotope": "17O", "quadrupole_coupling_size_MHz": 1.61, "highest_NQR_line_MHz": 0.481}, "O3": {"Vzz_1e21_V_per_m2": -2.28, "asymmetry": 0.1, "Vzz_axis": "towards a neighbouring Pa", "isotope": "17O", "quadrupole_coupling_size_MHz": 1.41, "highest_NQR_line_MHz": 0.422}, "O4": {"Vzz_1e21_V_per_m2": -1.72, "asymmetry": 0.44, "Vzz_axis": "at 16° to its shortest bond (to Pa)", "isotope": "17O", "quadrupole_coupling_size_MHz": 1.06, "highest_NQR_line_MHz": 0.309}, "O5": {"Vzz_1e21_V_per_m2": 1.11, "asymmetry": 0.44, "Vzz_axis": "at 88° to its shortest bond (to Pa)", "isotope": "17O", "quadrupole_coupling_size_MHz": 0.689, "highest_NQR_line_MHz": 0.2}}}, "ground_state": {"method": "r²SCAN", "program": "dft", "energy_above_hull_meV_per_atom": 0, "magnetic_order": "ferromagnetic", "kind_of_order_is_decided_in_this_method": false}, "notes_on_the_results": {"notes": ["In 10²¹ V/m², Vzz comes out as +13.3 (asymmetry 0.64) at Pa. That isn't given as a value, since the f shell may be partly filled, and this calculation can't be relied on for which of its orbitals are filled.", "By Löwdin's projections, O2's p orbital along the axis of Vzz holds 1.62 electrons, and the two across it 1.62 each on average; O3's p orbital along the axis of Vzz holds 1.62 electrons, and the two across it 1.62 each on average; O4's p orbital along the axis of Vzz holds 1.61 electrons, and the two across it 1.62 each on average. These counts move charge from anions to cations, so they compare only between sites with like neighbours, and to about 0.03 electron. In our tests an imbalance of under 0.2 electron followed the gradient poorly.", "Where the asymmetry is near 1, Vzz's sign and axis say little.", "The remaining notes are on the crystal's structure and ground state.", "The crystal's relaxation began in space group P1 with 15 atoms in the primitive cell, and ended within 0.03 Å of the higher symmetry of space group C2.", "The magnetic order is undecided, since the lowest states are too close to rank with confidence."]}, "run_times": {"this_property": ["r²SCAN single point with electric field gradients, 2 runs (15 atoms, spin-polarised): 10 min (384 k-points) and 17 min (700 k-points) on 16 vCPUs (Intel Xeon).", "r²SCAN single point (15 atoms, 384 k-points, spin-polarised): 11 min on 16 vCPUs (Intel Xeon).", "Together these used 10 vCPU-hours."]}}